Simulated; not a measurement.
{"formula": "InSb", "space_group": "F-43m", "property": "the optical frequencies, with the atoms that move in each", "method": {"name": "lattice dynamics at Γ, starting from the crystal as relaxed in BEEF-vdW", "program": "VASP 6.6.1", "run_in": "BEEF-vdW", "as_run": ["VASP calculated the vibrations at Γ from displacements in BEEF-vdW, for the relaxed crystal."], "in_general": "The harmonic frequencies at the zone centre of the primitive cell are calculated in the ground state's own method and magnetic order, for a metal or an insulator. They leave out the longitudinal shift, anharmonicity and the rest of the zone, so they can't show that a crystal is stable. Against 15 or more crystals' measurements, r²SCAN's and HSE06's highest frequency was typically 2 or 3% off, more if soft. Our DFT code gives the force constants, or VASP the forces on displaced atoms, from which our own scripts take them. The scripts impose the crystal's symmetry and the acoustic sum rule, and find the modes."}, "notes": ["VASP calculated the vibrations at Γ from displacements in BEEF-vdW, for the relaxed crystal."], "values": {"lowest_optical_vibration_at_Γ_in_cm⁻¹": 161, "highest_vibration_at_Γ_without_the_longitudinal_shift_in_cm⁻¹": 161}, "structure": {"cell": {"a": 6.696}, "sites": [["In", "4a", 0, 0, 0], ["Sb", "4c", 0.25, 0.25, 0.25]], "relaxed_in": "BEEF-vdW", "starting_structure": "a measured one from the Crystallography Open Database"}, "notes_on_the_results": {"notes": ["Optical vibrations at Γ in cm⁻¹: 161 (×3). Its kinetic energy is 51% In and 49% Sb.", "Each element's frequency in cm⁻¹, if one of its atoms moved in every primitive cell, all in step, with the other atoms held, as a root mean square over sites and directions: In 116 and Sb 112. The root mean square of all the frequencies at Γ, with the three acoustic ones as zero, is 114 cm⁻¹."]}, "run_times": {"this_calculation": ["VASP, BEEF-vdW forces in one displaced cell for Γ phonons, 2 runs (2 atoms, 14×14×14 k-mesh): 99 s to 1.8 min each on 16 vCPUs (Intel Xeon)."]}}